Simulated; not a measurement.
{"formula": "NaLaCu2P2", "space_group": "P-3m1", "property": "optical response and colour of a metal", "method": {"name": "r²SCAN", "program": "dft", "known_error": "In our tests on 21 metals, its reflectance near 633 nm missed the measured one by 4 percentage points in the median, but by 19 to 28 in copper, TiN and AuAl₂, and in an earlier test by 38 in VN."}, "notes": ["The spectrum is that of independent particles, without local fields or spin–orbit coupling. The free electrons' damping isn't calculated, but taken as 0.1 eV. The transitions between bands are smeared by 0.1 eV, and their lifetimes, which would smooth peaks and dips, are left out.", "A reflectance is a flat surface's at normal incidence, and the colour is that of its mirror reflection in daylight. They and ε are means over polarisations. The film is free-standing and has that mean ε, and the sunlight is AM1.5G. The sphere is far smaller than the wavelength, and a value for a range is a mean over photon energy. The dip is the lowest clear local minimum from 390 to 750 nm, and its place is only rough.", "r²SCAN puts the filled d bands of Cu too high, so any transitions from them begin too low, in a true metal by some tenths of an eV. r²SCAN misplaces the f levels of La, so the transitions from or to them are unreliable.", "The lowest plasmon is taken as the first energy at which ε₁ rises through zero with an ε₂ under 2, or under 5 if that zero is sharp. The strongest peak of energy loss can lie far higher."], "values": {"unscreened_plasma_energy_of_free_electrons_eV": 1.85, "least_unscreened_plasma_energy_over_polarisations_eV": 1.39, "polarisation_of_plasmon_and_onset": "across c", "lowest_plasmon_eV": 0.56, "interband_onset_eV": null, "width_of_clear_window_above_plasmon_eV": 0.28, "reflectance_percent": {"450 nm": 32, "550 nm": 36, "633 nm": 43, "650 nm": 44}, "permittivity_at_633_nm": {"ε1": 8.7, "ε2": 15}, "dip_in_reflectance": {"wavelength_nm": 490, "reflectance_percent": 31}, "interband_ε2": {"0.5 eV": 0.96, "0.75 eV": 1.0, "1 eV": 3.4, "1.25 eV": 4.7, "1.5 eV": 8.1, "2 eV": 15, "3 eV": 9.7, "5 eV": 6.2}, "colour_CIELAB": {"L*": 67, "a*": 7, "b*": 6, "C*": 9}, "sunlight_absorbed_by_an_opaque_piece_percent": 63, "daylight_through_a_10_nm_film_percent": 38, "width_of_hyperbolic_range_eV": 0.1, "absorption_of_a_small_sphere_in_water_um2_per_um3": {"400 to 700 nm": 11, "700 to 1350 nm": 2.5}, "mean_interband_ε2_from_800_to_2500_nm": 3.6}, "structure": {"cell": {"a": 4.057, "c": 8.028}, "sites": [["Na", "1a", 0, 0, 0], ["La", "1b", 0, 0, 0.5], ["Cu", "2d", "1/3", "2/3", 0.2388], ["P", "2d", "1/3", "2/3", 0.7426]], "relaxed_in": "r²SCAN", "starting_structure": "a calculated one, made by putting other elements into a structure from the Materials Project or the Crystallography Open Database and relaxing it with the learned potential PET-OMat"}, "ground_state": {"method": "r²SCAN", "program": "dft", "energy_above_hull_meV_per_atom": 0, "magnetic_order": "none"}, "notes_on_the_results": {"notes": ["The free electrons' plasma energy is 1.85 eV (2.0 across c and 1.4 along c). The plasmon is given for light polarised across c, where the crystal conducts best. With the transitions between bands, the lowest plasmon lies at 0.56 eV, where that polarisation's ε₁ rises through zero and ε₂, with the free electrons' part, is 2.8. With such a loss a zero counts only if its width is under a fifth of its energy, and this one's width is 0.09 eV, which depends on the assumed damping. By axis, the lowest plasmons are: 0.56 eV across c and none under 8 eV (a zero at 0.35 eV is too damped) along c.", "Up to 8 eV, the mean ε₂ of the transitions between bands has local peaks of 16 at 1.9 eV, 14 at 3.7 eV and 7.9 at 6.1 eV. For light polarised across c, the ε₂ of the transitions between bands is already over 1 at 0.3 eV, the lowest energy that is looked at, so no onset is given. But it falls under 1 higher up. Counting only energies below 5 eV, it stays there longest from 0.43 eV, and that stretch ends at 0.83 eV. It stays under 1 from the plasmon up to 0.83 eV, which is a clear window of 0.28 eV.", "At 633 nm, depending on the polarisation, it reflects 46% across c and 38% along c, a contrast of 8 points.", "Between 0.5 and 5 eV, a small sphere of it in water absorbs with its most prominent peak at 0.51 eV, where its cross-section for each volume is 11 μm² per μm³ and ε is −3.1 + 3.4i for the polarisation that absorbs most. By 5 eV that cross-section has risen further, to 58. The sphere's plasmon needs ε₁ near −3.5 and a small ε₂.", "From 0.40 eV to 0.50 eV the crystal is hyperbolic: ε₁ is negative for one polarisation and positive for another, and in both larger in size than ε₂. The loss matters least at 0.44 eV, where ε is −9.9 + 5.3i across c and 6.1 + 3.2i along c. Its lower end is set by the positive ε₁, and just beyond it ε is 3.3 + 3.6i along c. Its upper end is set by the negative ε₁, and just beyond it ε is −3.1 + 3.4i across c."]}, "run_times": {"this_property": ["r²SCAN single point with independent-particle optics (6 atoms, 576 k-points, 81 bands, k·p interpolation between the k-points): 61 s on 4 vCPUs (Intel Xeon)."]}}